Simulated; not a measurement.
{"series": "Responses to fields and strains: ZnO with n Na on cation sites and n Sc on cation sites, in a cell of 48 formula units, stress-free", "what_changes": "the number n", "about": "These values are gathered from the members' own records, and the series may have further members that aren't given here. A pair of members is compared in the methods that have both. The methods disagree on it if two put it in opposite orders, each by more than any stated margin, and it's otherwise too close to tell if one is within that margin. Signs are counted likewise. A percentage is null where the mean size is within the margin. Agreement between methods doesn't show that they're right.", "quantities": [{"quantity": "the wurtzite phase's static permittivity along c", "methods_and_checks": ["DFT, for one domain at 0 K, from structures that the learned potential PET-MAD proposed. Each functional has its own relaxations. Against measurements, the static permittivity of stress-free cells in r²SCAN+rVV10 had errors of +12 to +18% (2 values) in ZnO and its alloys."], "members": [{"member": "n = 0 (Zn48O48)", "r²SCAN+rVV10": 9.52, "r²SCAN": 9.65, "PBEsol": 10.86, "LDA": 10.11, "HSE06": 9.04}, {"member": "n = 2 (Zn44Na2Sc2O48)", "r²SCAN+rVV10": 9.68, "r²SCAN": 9.79, "PBEsol": 10.76, "LDA": 10.09, "HSE06": 9.28}, {"member": "n = 4 (Zn40Na4Sc4O48)", "r²SCAN+rVV10": 10.21, "r²SCAN": 10.34, "PBEsol": 11.22, "LDA": 10.56, "HSE06": 9.93}, {"member": "n = 12 (Zn24Na12Sc12O48)", "note": "No value in r²SCAN+rVV10. It had 9 of its 24 columns turn over."}], "agreement": {"margin": 0.05, "all methods": {"on_each_member's_sign": {"agree": 3, "disagree": 0}, "on_each_pair's_order": {"agree": 2, "disagree": 1}}, "r²SCAN against r²SCAN+rVV10": {"on_each_member's_sign": {"agree": 3, "disagree": 0}, "on_each_pair's_order": {"agree": 3, "disagree": 0}, "mean_difference": 0.123, "mean_absolute_difference_as_percent_of_the_mean_size": 1.3, "mean_absolute_difference_in_changes_between_members_as_percent_of_their_mean_size": 2.9}, "PBEsol against r²SCAN+rVV10": {"on_each_member's_sign": {"agree": 3, "disagree": 0}, "on_each_pair's_order": {"agree": 2, "disagree": 1}, "mean_difference": 1.14, "mean_absolute_difference_as_percent_of_the_mean_size": 11.7, "mean_absolute_difference_in_changes_between_members_as_percent_of_their_mean_size": 47.8}, "LDA against r²SCAN+rVV10": {"on_each_member's_sign": {"agree": 3, "disagree": 0}, "on_each_pair's_order": {"agree": 2, "disagree": 0, "too_close_to_tell": 1}, "mean_difference": 0.45, "mean_absolute_difference_as_percent_of_the_mean_size": 4.6, "mean_absolute_difference_in_changes_between_members_as_percent_of_their_mean_size": 34.8}, "HSE06 against r²SCAN+rVV10": {"on_each_member's_sign": {"agree": 3, "disagree": 0}, "on_each_pair's_order": {"agree": 3, "disagree": 0}, "mean_difference": -0.387, "mean_absolute_difference_as_percent_of_the_mean_size": 3.9, "mean_absolute_difference_in_changes_between_members_as_percent_of_their_mean_size": 29.0}}}, {"quantity": "the wurtzite phase's e33, in C/m²", "methods_and_checks": ["DFT, for one domain at 0 K, from structures that the learned potential PET-MAD proposed. Each functional has its own relaxations. Against measurements, the constants e of stress-free cells in r²SCAN+rVV10 had errors of +9 to +43% (3 values) in ZnO and its alloys."], "members": [{"member": "n = 0 (Zn48O48)", "r²SCAN+rVV10": 1.33, "r²SCAN": 1.26, "PBEsol": 1.25, "LDA": 1.32, "HSE06": 1.16}, {"member": "n = 2 (Zn44Na2Sc2O48)", "r²SCAN+rVV10": 1.44, "r²SCAN": 1.36, "PBEsol": 1.32, "LDA": 1.4, "HSE06": 1.25}, {"member": "n = 4 (Zn40Na4Sc4O48)", "r²SCAN+rVV10": 1.5, "r²SCAN": 1.39, "PBEsol": 1.33, "LDA": 1.44, "HSE06": 1.25}, {"member": "n = 12 (Zn24Na12Sc12O48)", "note": "No value in r²SCAN+rVV10. It had 9 of its 24 columns turn over."}], "agreement": {"margin": 0.015, "all methods": {"on_each_member's_sign": {"agree": 3, "disagree": 0}, "on_each_pair's_order": {"agree": 2, "disagree": 0, "too_close_to_tell": 1}}, "r²SCAN against r²SCAN+rVV10": {"on_each_member's_sign": {"agree": 3, "disagree": 0}, "on_each_pair's_order": {"agree": 3, "disagree": 0}, "mean_difference": -0.0867, "mean_absolute_difference_as_percent_of_the_mean_size": 6.1, "mean_absolute_difference_in_changes_between_members_as_percent_of_their_mean_size": 23.5}, "PBEsol against r²SCAN+rVV10": {"on_each_member's_sign": {"agree": 3, "disagree": 0}, "on_each_pair's_order": {"agree": 2, "disagree": 0, "too_close_to_tell": 1}, "mean_difference": -0.123, "mean_absolute_difference_as_percent_of_the_mean_size": 8.7, "mean_absolute_difference_in_changes_between_members_as_percent_of_their_mean_size": 52.9}, "LDA against r²SCAN+rVV10": {"on_each_member's_sign": {"agree": 3, "disagree": 0}, "on_each_pair's_order": {"agree": 3, "disagree": 0}, "mean_difference": -0.0367, "mean_absolute_difference_as_percent_of_the_mean_size": 2.6, "mean_absolute_difference_in_changes_between_members_as_percent_of_their_mean_size": 29.4}, "HSE06 against r²SCAN+rVV10": {"on_each_member's_sign": {"agree": 3, "disagree": 0}, "on_each_pair's_order": {"agree": 2, "disagree": 0, "too_close_to_tell": 1}, "mean_difference": -0.203, "mean_absolute_difference_as_percent_of_the_mean_size": 14.3, "mean_absolute_difference_in_changes_between_members_as_percent_of_their_mean_size": 47.1}}}, {"quantity": "the wurtzite phase's d33 with its plane clamped, in pm/V", "methods_and_checks": ["DFT, for one domain at 0 K, from structures that the learned potential PET-MAD proposed. Each functional has its own relaxations. Against measurements, the constants d of stress-free cells in r²SCAN+rVV10 had errors of +71 to +122% (2 values) in ZnO and its alloys."], "members": [{"member": "n = 0 (Zn48O48)", "r²SCAN+rVV10": 5.95, "r²SCAN": 5.71, "PBEsol": 5.75, "LDA": 5.51, "HSE06": 5.3}, {"member": "n = 2 (Zn44Na2Sc2O48)", "r²SCAN+rVV10": 7.41, "r²SCAN": 7.03, "PBEsol": 6.89, "LDA": 6.7, "HSE06": 6.42}, {"member": "n = 4 (Zn40Na4Sc4O48)", "r²SCAN+rVV10": 9.16, "r²SCAN": 8.46, "PBEsol": 8.11, "LDA": 8.08, "HSE06": 7.56}, {"member": "n = 12 (Zn24Na12Sc12O48)", "note": "No value in r²SCAN+rVV10. It had 9 of its 24 columns turn over."}], "agreement": {"margin": 0.05, "all methods": {"on_each_member's_sign": {"agree": 3, "disagree": 0}, "on_each_pair's_order": {"agree": 3, "disagree": 0}}, "r²SCAN against r²SCAN+rVV10": {"on_each_member's_sign": {"agree": 3, "disagree": 0}, "on_each_pair's_order": {"agree": 3, "disagree": 0}, "mean_difference": -0.44, "mean_absolute_difference_as_percent_of_the_mean_size": 5.9, "mean_absolute_difference_in_changes_between_members_as_percent_of_their_mean_size": 14.3}, "PBEsol against r²SCAN+rVV10": {"on_each_member's_sign": {"agree": 3, "disagree": 0}, "on_each_pair's_order": {"agree": 3, "disagree": 0}, "mean_difference": -0.59, "mean_absolute_difference_as_percent_of_the_mean_size": 7.9, "mean_absolute_difference_in_changes_between_members_as_percent_of_their_mean_size": 26.5}, "LDA against r²SCAN+rVV10": {"on_each_member's_sign": {"agree": 3, "disagree": 0}, "on_each_pair's_order": {"agree": 3, "disagree": 0}, "mean_difference": -0.743, "mean_absolute_difference_as_percent_of_the_mean_size": 9.9, "mean_absolute_difference_in_changes_between_members_as_percent_of_their_mean_size": 19.9}, "HSE06 against r²SCAN+rVV10": {"on_each_member's_sign": {"agree": 3, "disagree": 0}, "on_each_pair's_order": {"agree": 3, "disagree": 0}, "mean_difference": -1.08, "mean_absolute_difference_as_percent_of_the_mean_size": 14.4, "mean_absolute_difference_in_changes_between_members_as_percent_of_their_mean_size": 29.6}}}, {"quantity": "the wurtzite phase's thickness coupling kt², in %", "methods_and_checks": ["DFT, for one domain at 0 K, from structures that the learned potential PET-MAD proposed. Each functional has its own relaxations. This quantity wasn't checked against measurements in ZnO."], "members": [{"member": "n = 0 (Zn48O48)", "r²SCAN+rVV10": 8.6, "r²SCAN": 7.8, "PBEsol": 6.9, "LDA": 7.5, "HSE06": 7.1}, {"member": "n = 2 (Zn44Na2Sc2O48)", "r²SCAN+rVV10": 11.0, "r²SCAN": 9.9, "PBEsol": 8.7, "LDA": 9.5, "HSE06": 8.9}, {"member": "n = 4 (Zn40Na4Sc4O48)", "r²SCAN+rVV10": 13.2, "r²SCAN": 11.4, "PBEsol": 9.8, "LDA": 11.1, "HSE06": 9.7}, {"member": "n = 12 (Zn24Na12Sc12O48)", "note": "No value in r²SCAN+rVV10. It had 9 of its 24 columns turn over."}], "agreement": {"margin": 0.15, "all methods": {"on_each_member's_sign": {"agree": 3, "disagree": 0}, "on_each_pair's_order": {"agree": 3, "disagree": 0}}, "r²SCAN against r²SCAN+rVV10": {"on_each_member's_sign": {"agree": 3, "disagree": 0}, "on_each_pair's_order": {"agree": 3, "disagree": 0}, "mean_difference": -1.23, "mean_absolute_difference_as_percent_of_the_mean_size": 11.3, "mean_absolute_difference_in_changes_between_members_as_percent_of_their_mean_size": 21.7}, "PBEsol against r²SCAN+rVV10": {"on_each_member's_sign": {"agree": 3, "disagree": 0}, "on_each_pair's_order": {"agree": 3, "disagree": 0}, "mean_difference": -2.47, "mean_absolute_difference_as_percent_of_the_mean_size": 22.6, "mean_absolute_difference_in_changes_between_members_as_percent_of_their_mean_size": 37.0}, "LDA against r²SCAN+rVV10": {"on_each_member's_sign": {"agree": 3, "disagree": 0}, "on_each_pair's_order": {"agree": 3, "disagree": 0}, "mean_difference": -1.57, "mean_absolute_difference_as_percent_of_the_mean_size": 14.3, "mean_absolute_difference_in_changes_between_members_as_percent_of_their_mean_size": 21.7}, "HSE06 against r²SCAN+rVV10": {"on_each_member's_sign": {"agree": 3, "disagree": 0}, "on_each_pair's_order": {"agree": 3, "disagree": 0}, "mean_difference": -2.37, "mean_absolute_difference_as_percent_of_the_mean_size": 21.6, "mean_absolute_difference_in_changes_between_members_as_percent_of_their_mean_size": 43.5}}}, {"quantity": "the wurtzite phase's C33, in GPa", "methods_and_checks": ["DFT, for one domain at 0 K, from structures that the learned potential PET-MAD proposed. Each functional has its own relaxations. Against measurements, the stiffness of stress-free cells in r²SCAN+rVV10 had errors of −19 to +14% (5 values) in ZnO and its alloys."], "members": [{"member": "n = 0 (Zn48O48)", "r²SCAN+rVV10": 223.0, "r²SCAN": 221.0, "PBEsol": 217.0, "LDA": 239.0, "HSE06": 219.0}, {"member": "n = 2 (Zn44Na2Sc2O48)", "r²SCAN+rVV10": 194.0, "r²SCAN": 193.0, "PBEsol": 191.0, "LDA": 209.0, "HSE06": 194.0}, {"member": "n = 4 (Zn40Na4Sc4O48)", "r²SCAN+rVV10": 163.0, "r²SCAN": 165.0, "PBEsol": 164.0, "LDA": 178.0, "HSE06": 166.0}, {"member": "n = 12 (Zn24Na12Sc12O48)", "note": "No value in r²SCAN+rVV10. It had 9 of its 24 columns turn over."}], "agreement": {"margin": 1.5, "all methods": {"on_each_member's_sign": {"agree": 3, "disagree": 0}, "on_each_pair's_order": {"agree": 3, "disagree": 0}}, "r²SCAN against r²SCAN+rVV10": {"on_each_member's_sign": {"agree": 3, "disagree": 0}, "on_each_pair's_order": {"agree": 3, "disagree": 0}, "mean_difference": -0.333, "mean_absolute_difference_as_percent_of_the_mean_size": 0.9, "mean_absolute_difference_in_changes_between_members_as_percent_of_their_mean_size": 6.7}, "PBEsol against r²SCAN+rVV10": {"on_each_member's_sign": {"agree": 3, "disagree": 0}, "on_each_pair's_order": {"agree": 3, "disagree": 0}, "mean_difference": -2.67, "mean_absolute_difference_as_percent_of_the_mean_size": 1.7, "mean_absolute_difference_in_changes_between_members_as_percent_of_their_mean_size": 11.7}, "LDA against r²SCAN+rVV10": {"on_each_member's_sign": {"agree": 3, "disagree": 0}, "on_each_pair's_order": {"agree": 3, "disagree": 0}, "mean_difference": 15.3, "mean_absolute_difference_as_percent_of_the_mean_size": 7.9, "mean_absolute_difference_in_changes_between_members_as_percent_of_their_mean_size": 1.7}, "HSE06 against r²SCAN+rVV10": {"on_each_member's_sign": {"agree": 3, "disagree": 0}, "on_each_pair's_order": {"agree": 3, "disagree": 0}, "mean_difference": -0.333, "mean_absolute_difference_as_percent_of_the_mean_size": 1.2, "mean_absolute_difference_in_changes_between_members_as_percent_of_their_mean_size": 11.7}}}]}